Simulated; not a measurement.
{"formula": "YSc4Ni5", "space_group": "P4/mmm", "property": "relaxed structure and formation energy", "method": {"name": "r²SCAN", "program": "dft", "known_error": "On alloys and other crystals with few anions or none in our tests, it missed measured formation enthalpies by 0.05 eV per atom and volumes by 1.5% on average. Its competing phases and elements may have used any of our builds. Put on one zero, their energies agreed within 0.13 meV per atom in nine of ten, but about one magnetic run in fifty ended in another state."}, "notes": ["A learned potential took the relaxation's first steps, and DFT finished it. No distortion of lower symmetry was looked for, except any that an order of spins or orbitals brings, so the crystal may be unstable against one.", "The hull is built from a list of measured and predicted phases of these elements, in the same method. Most of those were relaxed by a learned potential and then loosely by DFT, which in a few left the potential's cell as it was.", "In our tests the cohesive energies of 22 transition metals missed by 0.4 eV per atom on average, and a compound carries its elements' errors in proportion.", "The states at the Fermi level are averaged over about 0.1 eV.", "A label such as Sc1 counts that element's sites, in the structure's order.", "The formation energy is relative to hcp Y (ferromagnetic in r²SCAN, unlike the real metal; the moments lower that metal by about 40 meV per Y atom), hcp Sc (ferromagnetic in r²SCAN, unlike the real metal; the moments lower that metal by about 40 meV per Sc atom) and ferromagnetic fcc Ni.", "Our list of phases has no other structure of this formula, so none was compared."], "values": {"formation_energy_eV_per_atom": -0.429, "energy_above_hull_meV_per_atom": 19, "cohesive_energy_eV_per_atom": 4.78, "band_gap_eV": 0.0, "states_at_fermi_level_per_eV_per_atom": 0.58, "unenhanced_sommerfeld_coefficient_mJ_per_K2_per_mol_of_atoms": 1.36, "density_g_per_cm3": 5.75, "volume_Å3_per_atom": 16.24, "magnetic_order": "none", "dimensions_of_bonding": 3, "is_polar": false, "nearest_neighbours_Å": {"Sc–Ni": 2.67, "Y–Ni": 2.95}, "neighbours": {"Y": "8 Ni at 2.95 Å, 4 Y at 3.19 Å and 2 Sc at 3.32 Å", "Sc1": "8 Ni (4 at 2.67 and 4 at 2.76 Å), 5 Sc (1 at 3.11 and 4 at 3.19 Å) and 1 Y at 3.32 Å", "Sc2": "8 Ni (4 at 2.72 and 4 at 2.74 Å) and 6 Sc (1 at 3.09, 1 at 3.11 and 4 at 3.19 Å)", "Ni1": "8 Sc at 2.74 Å and 6 Ni (2 at 3.06 and 4 at 3.19 Å)", "Ni2": "4 Sc at 2.67 Å, 4 Y at 2.95 Å and 5 Ni (1 at 3.02 and 4 at 3.19 Å)", "Ni3": "8 Sc (4 at 2.72 and 4 at 2.76 Å) and 6 Ni (1 at 3.02, 1 at 3.06 and 4 at 3.19 Å)"}, "lowest_mixture_of_other_formulas": [{"formula": "ScNi", "space_group": "Pm-3m", "share_of_atoms": 0.8, "formation_energy_eV_per_atom": -0.466, "structure_is_from": "the Materials Project"}, {"formula": "YNi", "space_group": "Pnma", "share_of_atoms": 0.2, "formation_energy_eV_per_atom": -0.374, "structure_is_from": "the Materials Project"}], "energy_above_that_mixture_meV_per_atom": 19}, "structure": {"cell": {"a": 3.191, "c": 15.945}, "sites": [["Y", "1a", 0, 0, 0], ["Sc", "2g", 0, 0, 0.2082], ["Sc", "2g", 0, 0, 0.403], ["Ni", "1d", 0.5, 0.5, 0.5], ["Ni", "2h", 0.5, 0.5, 0.1187], ["Ni", "2h", 0.5, 0.5, 0.3079]], "relaxed_in": "r²SCAN", "before_relaxation": {"source": "a calculated one from the Alexandria database", "space_group": "P4/mmm", "cell": {"a": 3.188, "c": 16.315}, "sites": [["Y", "1a", 0, 0, 0], ["Sc", "2g", 0, 0, 0.2081], ["Sc", "2g", 0, 0, 0.403], ["Ni", "1d", 0.5, 0.5, 0.5], ["Ni", "2h", 0.5, 0.5, 0.1164], ["Ni", "2h", 0.5, 0.5, 0.3063]]}}, "notes_on_the_results": {"notes": ["The relaxed crystal is itself among the listed phases, one from Alexandria.", "No lower state came from starting with parallel or opposed spins."]}, "run_times": {"relaxation_and_ground_state": ["The learned potential PET-OMat, first guess at the structure, which DFT may not use (10 atoms): 6 s on 4 vCPUs (AMD EPYC).", "r²SCAN single point, 10 runs (10 atoms): from 12 s (256 k-points, light settings) to 28 s (256 k-points, spin-polarised, light settings) on 4 vCPUs (AMD EPYC), summing to 3.3 min.", "r²SCAN single point, 2 runs (20 atoms, 128 k-points, spin-polarised, light settings): 14 to 15 s each on 16 vCPUs (AMD EPYC).", "r²SCAN relaxation (10 atoms, 256 k-points, 5 steps): 11 s on 16 vCPUs (AMD EPYC).", "r²SCAN single point with band energies (10 atoms, 288 k-points, bands at 162 k-points): 12 s on 16 vCPUs (AMD EPYC).", "Together these used 27 vCPU-minutes."]}}